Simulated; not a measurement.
{"formula": "Zr3Pd12In", "space_group": "P4/mmm", "property": "plasma frequency and Fermi velocity", "method": {"name": "r²SCAN", "program": "The DFT code and BoltzTraP2 26.3.1", "known_error": "In our tests on 28 metals, its plasma frequencies missed the measured ones by 13% in the median and were mostly too high, most of all in the magnets Fe and FeSn, at 1.7 and 2.6 times the measured."}, "notes": ["BoltzTraP2 interpolated the bands from 1309 irreducible k-points. The sums over the Fermi surface are at 300 K, without spin–orbit coupling. The plasma frequency is Drude's, unscreened. All electrons are taken to have one mean free path λ, which isn't calculated. Correlations that make electrons heavier are left out."], "values": {"plasma_frequency_eV": 2.61, "rms_fermi_velocity_1e5_m_per_s": 5.14, "resistivity_times_mean_free_path_1e-16_ohm_m2": 40.9, "lowest_plasma_frequency_eV": 2.13, "highest_plasma_frequency_eV": 2.82, "resistivity_times_mean_free_path_along_best_axis_1e-16_ohm_m2": 34.3, "resistivity_times_mean_free_path_along_worst_axis_1e-16_ohm_m2": 66.4}, "structure": {"cell": {"a": 3.999, "c": 15.989}, "sites": [["Zr", "1a", 0, 0, 0], ["Zr", "2g", 0, 0, 0.2533], ["Pd", "1c", 0.5, 0.5, 0], ["Pd", "1d", 0.5, 0.5, 0.5], ["Pd", "2h", 0.5, 0.5, 0.2484], ["Pd", "4i", 0, 0.5, 0.1242], ["Pd", "4i", 0, 0.5, 0.3725], ["In", "1b", 0, 0, 0.5]], "relaxed_in": "r²SCAN", "starting_structure": "a calculated one from the Alexandria database"}, "ground_state": {"method": "r²SCAN", "program": "dft", "energy_above_hull_meV_per_atom": 0, "magnetic_order": "none"}, "notes_on_the_results": {"notes": ["The plasma frequency is 2.82 eV in the ab plane and 2.13 along c, with a root mean square of 2.61. On their own k-mesh, these sums have 0.16 states per eV and atom at the Fermi level.", "The resistivity times λ is 34.3 × 10⁻¹⁶ Ω m² in the ab plane and 66.4 along c, with a harmonic mean of 40.9."]}, "run_times": {"this_property": ["r²SCAN single point with band energies, 11 runs (16 atoms, 196 k-points): from 17 s (bands at 436 k-points) to 78 s (bands at 320 k-points) on 16 vCPUs, summing to 6.9 min.", "BoltzTraP2, band interpolation and Boltzmann transport, 5 runs (16 atoms, 9 bands): from 7 s (40 irreducible k-points) to 17 s (1,309 irreducible k-points) on 4 vCPUs (AMD EPYC), summing to 51 s.", "Together these used 1.9 vCPU-hours."]}}